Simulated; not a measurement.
{"formula": "Sr7Bi3O2", "space_group": "I4/mmm", "property": "surface energy and work function", "of": {"face": "(1 0 1)", "termination": "half a plane of Sr, with SrO at 0.46 Å beneath it as cut"}, "method": {"name": "r²SCAN+rVV10 on a slab", "program": "dft", "known_error": "In our r²SCAN tests, work functions were 0.2 eV too low on average and up to 0.7 (37 faces of 16 crystals), and five elements' mean surface energies within 21% of measurement; compounds' are untested."}, "notes": ["The surface stress is rough: in our test on one face of a metal, it went from 0.8 to 1.9 N/m with the mesh and the thickness.", "The cut leaves half of one plane on each side, and a face that ends in a whole plane can have very different values.", "The cut breaks 13.9 Sr–Bi (3.47 to 3.65 Å) and 4.2 Sr–O (2.52 Å) bonds per nm², for the two new faces together.", "The slab is bare and stoichiometric. A learned potential (PET-OMat) chose its cut and starting positions, from which r²SCAN+rVV10 relaxed it. A reconstruction may have been missed, and no other thickness was tried.", "The values leave out spin–orbit coupling."], "structure": {"cell": {"a": 5.038, "c": 28.02}, "sites": [["Sr", "2a", 0, 0, 0], ["Sr", "4e", 0, 0, 0.2003], ["Sr", "8g", 0, 0.5, 0.0941], ["Bi", "2b", 0, 0, 0.5], ["Bi", "4e", 0, 0, 0.3207], ["O", "4e", 0, 0, 0.09]], "relaxed_in": "r²SCAN+rVV10", "starting_structure": "a calculated one from the Alexandria database", "slab": {"atoms": 72, "thickness_A": 14.9, "surface_cell": {"a": 5.04, "b": 28.47, "gamma": 90.0}}}, "values": {"surface_energy_J_per_m2": 0.59, "work_function_eV": 2.78, "tensile_surface_stress_averaged_over_directions_N_per_m": 1.1, "outer_atoms_move_out_from_slab_middle_A": {"Sr": 0.39}}, "ground_state": {"method": "r²SCAN+rVV10", "program": "dft", "energy_above_hull_meV_per_atom": 54, "magnetic_order": "none"}, "notes_on_the_results": {"notes": ["Another cut of this face gives 0.55 J/m², as the mean of its two sides."]}, "run_times": {"this_property": ["The learned potential PET-OMat, first guess at the structure, which DFT may not use (12 atoms): 15 s on 4 vCPUs (AMD EPYC).", "The learned potential PET-OMat, screening and relaxations of candidate slabs, 4 runs: from 79 s (at most 112 atoms, 1 face) to 5.5 min (at most 112 atoms, 12 faces) on 16 vCPUs, summing to 10 min.", "r²SCAN+rVV10 relaxation in a fixed cell (12 atoms, 64 k-points, cell with vacuum, 5 steps): 45 s on 4 vCPUs (Intel Xeon 6975P-C).", "r²SCAN+rVV10 relaxation in a fixed cell, 4 runs (cell with vacuum): from 2.8 min (36 atoms, 24 k-points, 6 steps) to 13 min (72 atoms, 12 k-points, 7 steps) on 16 vCPUs (AMD EPYC), summing to 25 min.", "r²SCAN+rVV10 single point, 2 runs (12 atoms): 28 s (121 k-points, cell with vacuum) and 64 s (605 k-points) on 4 vCPUs (Intel Xeon 6975P-C).", "r²SCAN+rVV10 single point, 7 runs: from 40 s (12 atoms, 616 k-points) to 11 min (72 atoms, 24 k-points, cell with vacuum) on 16 vCPUs (AMD EPYC), summing to 21 min.", "r²SCAN+rVV10 single point (24 atoms, 308 k-points): 4 s on one H100 GPU.", "Together these used 15 vCPU-hours and 4 s of an H100.", "These runs were for 5 cuts of its faces together."]}}